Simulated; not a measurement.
{"formula": "V2O3(SeO4)2", "space_group": "C2/c", "property": "point defect", "of": {"defect": "Si on V's site"}, "method": {"name": "HSE06 supercell at one k-point, with the atoms held where r²SCAN left them after a search in PBEsol, and corrected for its size", "program": "VASP 6.6.1, with our DFT code for the band gap and the permittivities, our DFT code for the search for higher spins, and pydefect 0.10.1 for the correction"}, "notes": ["Charges from +3 to −1 were calculated, in a supercell of 90 atoms whose images lie 9.8 Å apart. There, at one mean-value k-point, away from Γ, VASP relaxed 18 defect structures with PBEsol, and then, with r²SCAN, the best at each charge that the defect held. A relaxation stops, often at its first step in the second functional, once it is predicted to gain under 4 meV more in the first or 8 meV in the second, and that gain is counted. One that runs out of steps may have up to 50 meV left. The size correction (after Kumagai and Oba) uses a static permittivity of 7.6 to 17.9 by axis.", "This Si has no valence electron left to give once the defect's charge is −1, so at +1 and +3 the further holes are on the host's atoms. Only the nearest neighbours are listed, so longer bonds may be left out.", "The remaining notes are on the crystal's structure and ground state.", "In our tests on thirteen oxides of pentavalent V, the gap in r²SCAN was from 13% narrower than the measured one to 30% wider, and more often wider."], "caution": "Some of these results are doubtful; see the notes after them.", "values": {"host_band_gap_eV": 3.74, "stable_charges": [3, 2, 1, 0, -1], "transition_levels": [{"charges": "+3/+2", "above_valence_band_eV": 0.48, "below_conduction_band_eV": 3.25}, {"charges": "+2/+1", "above_valence_band_eV": 1.77, "below_conduction_band_eV": 1.96}, {"charges": "+1/0", "above_valence_band_eV": null, "below_conduction_band_eV": null}, {"charges": "0/-1", "above_valence_band_eV": 3.22, "below_conduction_band_eV": 0.52}]}, "structure": {"cell": {"a": 15.398, "b": 5.567, "c": 9.815, "beta": 111.54}, "sites": [["V", "8f", 0.1214, 0.0863, 0.2933], ["Se", "8f", 0.1467, 0.3647, 0.5995], ["O", "4e", 0, 0.1123, 0.25], ["O", "8f", 0.0909, 0.4059, 0.1254], ["O", "8f", 0.0956, 0.1095, 0.6181], ["O", "8f", 0.1474, 0.3634, 0.4306], ["O", "8f", 0.1514, 0.1157, 0.9113], ["O", "8f", 0.2445, 0.151, 0.2805]], "relaxed_in": "r²SCAN", "starting_structure": "a calculated one from the Materials Project"}, "ground_state": {"method": "r²SCAN", "program": "our DFT code", "energy_above_hull_meV_per_atom": 28, "magnetic_order": "none"}, "notes_on_the_results": {"notes": ["VASP then ran HSE06 on five of the defect's structures and on the perfect cell, with the atoms held. Those are the states that were stable in r²SCAN or might become so, and the hybrid hasn't tested any other charge. The valence-band top is the perfect cell's highest level, moved by r²SCAN's step from its k-point to the true top, and the gap of 3.7 eV is HSE06's by our DFT code.", "As the Fermi level rises through the gap, the defect's charge goes from +3 to +2, then +1, then 0, then −1. (+3/+2) lies 0.48 eV above the valence-band top and 3.25 eV below the conduction-band bottom. (+2/+1) lies 1.77 eV above the valence-band top and 1.96 eV below the conduction-band bottom. (0/−1) lies 3.22 eV above the valence-band top and 0.52 eV below the conduction-band bottom.", "At a charge of −1, it has 4 O at 1.54 to 1.87 Å, where V had 4 O at 1.56 to 1.98 Å, and lies 0.4 Å off the site. At a charge of 0, with one unpaired electron and 85% of the atoms' spin on one O, it has 6 O at 1.68 to 1.91 Å, where V had 5 O at 1.56 to 1.99 Å, and lies 0.3 Å off the site. At a charge of +1, it has 6 O at 1.72 to 1.84 Å, where V had 4 O at 1.56 to 1.99 Å, and lies 0.5 Å off the site, and one O atom has moved 1.1 Å off its site, and two O have formed a bond of 1.53 Å. At a charge of +2, with one unpaired electron and 90% of the atoms' spin on two O, it has 6 O at 1.68 to 1.89 Å, where V had 3 O at 1.56 to 1.95 Å, and lies 0.6 Å off the site, and one O atom has moved 1.2 Å off its site, and two O have formed a bond of 1.38 Å. At a charge of +3, it has 5 O at 1.67 to 1.80 Å, where V had 3 O at 1.56 to 1.95 Å (of which 1 O is now 2.30 Å away), and lies 0.7 Å off the site, and one O atom has moved 1.3 Å off its site, and two O have formed a bond of 1.44 Å.", "Where a closed shell's last filled and first empty orbitals lay close in energy and were at least partly localised, our DFT code relaxed it in r²SCAN both without spin and as a triplet. For the charge of −1, where they lay 0.51 eV apart, the triplet puts an electron into the conduction band, and so isn't counted as a state of the defect; its total energy is 0.35 eV higher than the closed shell's. Our DFT code then ran HSE06 on both spins, each held at its own structure in r²SCAN. In HSE06 the triplet at −1 is 0.07 eV higher than the closed shell. That is too near for HSE06 to settle the spin. At the closed shell's structure instead, the triplet lies 1.18 eV higher than the closed shell. No state with opposed spins and no net moment was sought.", "At a charge of 0, HSE06 leaves a force of 1.4 eV/Å, net of any in the perfect cell, on an atom, so that state might gain up to some tenths of an eV by relaxing.", "Not every starting structure settled in the search for a distortion that traps a hole at a charge of −1, so a lower state at a charge of 0 may have been missed.", "The charge +1 is stable by only 0.07 eV, which is within this method's error, so it may not be stable at all. In the study in r²SCAN, the last hole at a charge of +3 is bound hardly more deeply, if at all, than one that traps itself in the perfect crystal, which gains 0.67 eV with its self-interaction avoided. So it may belong or pass to the host, and that charge may not be stable. In such a compound of V, HSE06's gap may be too wide as well as too narrow, and the levels' depths err with it.", "With two or more holes, this defect may have a lower structure than the search found, since two O atoms can then bond, and not every pair was tried. So the values that this is likeliest to change aren't given, and the others are for the structures that were found."], "on_the_method": {"known_error": "Only two deep acceptors' levels were checked, which were 0.06 and 0.13 eV deeper than measured."}}, "run_times": {"this_property": ["Our DFT code, r²SCAN single point (30 atoms, 30 k-points): 16 s on 4 vCPUs (Intel Xeon Platinum 8488C).", "Our DFT code, HSE06 single point with band energies (30 atoms, 30 k-points, bands at 2 k-points): 4.3 min on 16 vCPUs (AMD EPYC).", "Our DFT code, r²SCAN single point with band energies (30 atoms, 60 k-points, bands at 4 k-points): 10 s on 16 vCPUs (AMD EPYC).", "Our DFT code, r²SCAN DFPT Γ-point phonons, permittivity and Born charges with their ground state (30 atoms, 36 k-points, further k-points of its own for the field's response): 6 s on one H100 GPU.", "pydefect, finite-size charge corrections, 37 runs: 2 to 4 s each on 4 vCPUs, summing to 98 s.", "Our DFT code, r²SCAN relaxation of a supercell's atoms, to compare its spins, 2 runs (90 atoms, 1 k-point): 1.7 min (3 steps) and 16 min (spin-polarised, 14 steps) on 4 vCPUs (Intel Xeon).", "Our DFT code, HSE06 single point of a supercell, to compare its spins, 3 runs (90 atoms, 1 k-point): from 17 min to 34 min (spin-polarised) on 4 vCPUs (Intel Xeon), summing to 72 min.", "Its runs, timed or not, include those on the perfect crystal, and the semilocal search for the defect's structures."]}}